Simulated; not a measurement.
{"title": "On MgF₂(110), one Mg atom takes 2 CO", "sort": "ligand addition", "process": "A model of a step in thermal atomic layer etching. Materials and reagents are varied systematically, so this pair needn't be a known or workable etch.", "surface": "MgF₂(110). The reacting atom is one of the top Mg atoms, chosen for its low coordination. It starts with 5 F as neighbours, of which no F is terminal.", "notation": "Each energy is that of its equation's right side less the left, so it's negative where energy is released. What isn't in square brackets is a gas.", "series": [{"series": "On fluorides and fluorinated surfaces, a metal atom takes 2 CO", "what_changes": "the surface", "here": "MgF₂(110)"}, {"series": "On the (110) face of a rutile difluoride, a metal atom takes 2 CO", "what_changes": "the compound", "here": "MgF₂"}, {"series": "On MgF₂(110), one Mg atom takes 2 of a neutral base", "what_changes": "the ligand", "here": "CO"}, {"series": "On MgF₂(110), one Mg atom takes one CO after another", "what_changes": "their number", "here": 2}], "method": {"slab": "The slab was cut from the crystal, at r²SCAN+rVV10's lattice, as a stoichiometric and nonpolar one whose ending the learned potential PET-MAD chose. Both its sides were relaxed in r²SCAN+rVV10 before its lowest atoms were held. For this record DFT relaxed all but the 40 held atoms of the slab's 144 (Mg₄₈F₉₆), in a periodic cell of 13.02 by 13.78 Å at 62° (1.58 nm²) that is 30 Å high.", "dft": "Plane-wave PAW DFT in our DFT code, with a cutoff of 570 eV (around which the plane waves fade out), the Γ point alone, Gaussian smearing of 0.02 eV and a dipole correction. Each gas is one molecule in a box, at the same cutoff. Structures were converged on r²SCAN+rVV10's own forces, to 0.03 eV/Å unless a doubt says otherwise, by our optimiser, in which a learned potential only chooses the next point. Each energy is then a single point with a search for lower electronic states, magnetic ones included. The values in HSE06-D3(BJ), rev-vdW-DF2, RPBE and ωB97M-V are such single points on r²SCAN+rVV10's structures, and not those methods' own minima or saddles. RPBE has no dispersion term, so can put a state that dispersion binds, as it does a large adsorbed molecule, far too high.", "search": "Each changed surface was searched with the potential PET-MAD-S 1.6, learned from r²SCAN without spin, with D3(BJ) added, in 144 to 672 relaxations from random starts, short hot dynamics, ligands placed anew and hops of anions. Only forms in which every ligand is whole and bonded to the reacting atom, and no other metal atom has moved by over 1.6 Å, were counted. Those counts include a deeper search, from new starts and with more moves of anions, for the surface with 2 CO on its Mg atom and the surface without its Mg atom and 2 F. The vacancy was also searched without the limit on moves. Molecules' shapes and spins were searched with the learned potential OrbMol-v2. DFT relaxed the lowest one or few of each, and its own lowest is given. A lower form may exist.", "crystal": "The bulk crystal is MgF₂ in the space group P4_2/mnm, relaxed in r²SCAN+rVV10, with a 5×5×7 mesh of k-points."}, "known_errors": ["This sort of step hasn't been checked against measurements on surfaces.", "A search with twice the effort and another seed led DFT to a form of one of the changed surfaces over 0.1 eV lower in 11 of 46 repeated cases (by up to 1.33 eV). Those repeats were made without any deeper search. On halides, slabs with 1.5 to 2.1 times the atoms changed 12 cases' energies by 0.076 eV on average (2.1% of their mean size), and by at most 0.22. VASP, on the same structures and where it found the same total moments, changed 26 cases' energies by 0.035 eV on average (1.3% of their mean size), and by at most 0.18. A finer k-mesh changed 24 cases' energies by 0.007 eV on average (0.2% of their mean size), and by at most 0.08.", "With two or more ligands on the atom, one search alone can miss a far lower form. ", "Molecules and crystals passed our check of the changes between like cases, against measured or tabulated enthalpies, which include the vibrations that these energies lack. r²SCAN+rVV10's mean errors, with their shares of the enthalpies' mean size, were 0.17 eV (5%) for 19 sublimations of halides, 0.10 eV (9%) for 13 gaseous dimers and adducts, 0.31 eV (33%) for 9 gas reactions that each exchange two to four F for Cl (half of it from InF₃ alone) and 0.33 eV (35%) for 4 reactions that form gaseous acetylacetonates. In the first two groups its values mostly lie above the enthalpies. On r²SCAN+rVV10's structures the four shares were 4, 8, 50 and 52% in HSE06-D3(BJ); 11, 10, 39 and 46% in rev-vdW-DF2; 43, 42, 41 and 53% in RPBE; 4, 5, 35 and 24% in ωB97M-V.", "Energies are electronic ones, extrapolated to no smearing, with no zero-point, thermal or entropy terms and no spin–orbit coupling. They hold for this slab and coverage, and the slab's size wasn't varied for this case.", "These are differences between minima. No barrier was calculated, nor any decomposition of the ligands, and each gas is the one written molecule, though some would condense or form larger ones."], "values": [{"quantity": "energy to take up the last ligand", "definition": "[the surface with 1 CO on its Mg atom] + CO → [the surface with 2 CO on its Mg atom]", "eV": {"r²SCAN+rVV10": 1.62, "HSE06-D3(BJ)": 1.67, "rev-vdW-DF2": 1.56, "RPBE": 1.77, "ωB97M-V": 1.65}, "agreement": "The 4 methods with dispersion agree on the sign, and span 0.11 eV, or 7% of r²SCAN+rVV10's value. RPBE, without dispersion, has the same sign as r²SCAN+rVV10."}, {"quantity": "energy for the atom to leave with its ligands", "definition": "[the surface with 2 CO on its Mg atom] → [the surface without its Mg atom and 2 F] + MgF₂(CO)₂", "eV": {"r²SCAN+rVV10": 4.24, "HSE06-D3(BJ)": 3.97, "rev-vdW-DF2": 3.57, "RPBE": 2.21, "ωB97M-V": 4.04}, "agreement": "The 4 methods with dispersion agree on the sign, and span 0.67 eV, or 16% of r²SCAN+rVV10's value. RPBE, without dispersion, has the same sign as r²SCAN+rVV10."}, {"quantity": "energy for the atom to leave as its plain halide", "definition": "[the starting surface] → [the surface without its Mg atom and 2 F] + MgF₂", "eV": {"r²SCAN+rVV10": 6.21, "HSE06-D3(BJ)": 5.95, "rev-vdW-DF2": 5.42, "RPBE": 4.37, "ωB97M-V": 5.95}, "agreement": "The 4 methods with dispersion agree on the sign, and span 0.79 eV, or 13% of r²SCAN+rVV10's value. RPBE, without dispersion, has the same sign as r²SCAN+rVV10."}, {"quantity": "energy of the whole removal from this site", "definition": "[the starting surface] + 2 CO → [the surface without its Mg atom and 2 F] + MgF₂(CO)₂", "eV": {"r²SCAN+rVV10": 5.29, "HSE06-D3(BJ)": 5.1, "rev-vdW-DF2": 4.64, "RPBE": 3.77, "ωB97M-V": 5.18}, "agreement": "The 4 methods with dispersion agree on the sign, and span 0.65 eV, or 12% of r²SCAN+rVV10's value. RPBE, without dispersion, has the same sign as r²SCAN+rVV10."}, {"quantity": "energy of the vacancy's healing", "definition": "[the surface without its Mg atom and 2 F] → [the surface without its Mg atom and 2 F, with its other metal atoms free to change sites]", "eV": {"HSE06-D3(BJ)": -0.99, "rev-vdW-DF2": -1.0, "RPBE": -0.99, "ωB97M-V": -1.03}}, {"quantity": "energy of the whole removal from the bulk crystal", "definition": "[one Mg atom's share of the bulk crystal] + 2 CO → MgF₂(CO)₂", "eV": {"r²SCAN+rVV10": 3.46, "HSE06-D3(BJ)": 3.39, "rev-vdW-DF2": 3.03, "RPBE": 2.44, "ωB97M-V": 3.41}, "agreement": "The 4 methods with dispersion agree on the sign, and span 0.43 eV, or 12% of r²SCAN+rVV10's value. RPBE, without dispersion, has the same sign as r²SCAN+rVV10."}], "notes": ["In the search for the surface with 2 CO on its Mg atom, the learned potential met a form 2.14 eV below its own lowest, in which a ligand was no longer bonded to the reacting atom, and which DFT didn't calculate. That form was passed over, so the state may be metastable.", "In r²SCAN+rVV10 the last CO's uptake costs energy. Only forms that hold it on this Mg atom were counted, so that state may be a forced one, whose energy includes the cost of opening the site, or a lower form was missed. The bonds that tie the atom to the surface fall from 5 to 4.", "The energies of leaving and removal are to the vacancy at the atom's own site. Adding the energy of healing gives them once its neighbours have moved."], "states": {"about": "All of these are r²SCAN+rVV10's, unless a key names another method. An atom's number is its place in the cell, and a bonded neighbour is any atom within about 1.3 times the sum of the covalent radii. A slab's gap and edges are those of the whole thin slab at its k-points, surface states and underside included, so they aren't the material's own. Where a molecule has no bound empty level, its LUMO is a state of its box. The dipole is the whole cell's, and is positive where its positive end is on top. Numbers differ from state to state. Positions are those of the reacting atom, its ligands and their bonded neighbours, or of the atoms around a vacancy, with the vacuum along +z.", "each": [{"state": "the starting surface", "formula": "Mg₄₈F₉₆", "bonded_neighbours_Å": {"Mg47": "F111 1.91, F96 1.96, F128 1.96, F121 1.96, F118 1.96"}, "bonds_that_tie_it_to_the_surface_Å": {"Mg47": [1.91, 1.96, 1.96, 1.96, 1.96]}, "bader_charges_e": {"Mg47": 1.8}, "gap_eV": {"r²SCAN+rVV10": 6.8, "HSE06-D3(BJ)": 8.13}, "band_edges_from_the_vacuum_eV": {"r²SCAN+rVV10": {"highest_filled": -9.19, "lowest_empty": -2.39}, "HSE06-D3(BJ)": {"highest_filled": -10.33, "lowest_empty": -2.2}}, "dipole_e_Å": 0.01, "positions_Å": "Mg47 3.25 3.04 13.72; F96 2.03 4.55 13.90; F111 3.25 3.04 11.81; F118 4.48 1.52 13.90; F121 4.49 4.55 13.90; F128 2.03 1.52 13.91"}, {"state": "the surface with 1 CO on its Mg atom", "formula": "Mg₄₈COF₉₆", "bonded_neighbours_Å": {"Mg47": "F111 1.96, F128 1.98, F96 1.98, F121 1.99, F118 1.99, C145 2.39"}, "bonds_that_tie_it_to_the_surface_Å": {"Mg47": [1.96, 1.98, 1.98, 1.99, 1.99]}, "ligands'_bonds_to_metal_atoms_Å": ["CO: C145–Mg47 2.39"], "rise_from_its_starting_place_Å": 0.08, "bader_charges_e": {"Mg47": 1.79, "C145": 1.17, "sum over the ligands": 0.02}, "gap_eV": {"r²SCAN+rVV10": 5.9, "HSE06-D3(BJ)": 7.63}, "dipole_e_Å": 0.19}, {"state": "the surface with 2 CO on its Mg atom", "formula": "Mg₄₈C₂O₂F₉₆", "other_starts_relaxed_by_dft_lie_higher_by_eV": [0.03, 0.07, 0.32], "bonded_neighbours_Å": {"Mg47": "F133 1.92, F118 1.96, F121 2.02, F111 2.05, C147 2.42, C145 2.43"}, "bonds_that_tie_it_to_the_surface_Å": {"Mg47": [1.92, 1.96, 2.02, 2.05]}, "ligands'_bonds_to_metal_atoms_Å": ["CO: C145–Mg47 2.43", "CO: C147–Mg47 2.42"], "rise_from_its_starting_place_Å": 1.26, "bader_charges_e": {"Mg47": 1.79, "C145": 1.17, "C147": 1.2, "sum over the ligands": -0.02}, "gap_eV": {"r²SCAN+rVV10": 5.4, "HSE06-D3(BJ)": 7.04}, "band_edges_from_the_vacuum_eV": {"r²SCAN+rVV10": {"highest_filled": -8.42, "lowest_empty": -3.02}, "HSE06-D3(BJ)": {"highest_filled": -9.53, "lowest_empty": -2.49}}, "dipole_e_Å": 0.66, "positions_Å": "Mg47 4.18 2.70 14.98; F111 6.22 2.93 15.00; F118 4.65 1.53 13.48; F121 4.44 4.53 14.18; F133 3.60 0.99 15.65; C145 4.79 3.46 17.21; O146 5.26 3.70 18.20; C147 1.92 3.08 15.77; O148 0.82 2.99 15.96"}, {"state": "CO", "formula": "CO", "bader_charges_e": {"C1": 1.21}}, {"state": "the surface without its Mg atom and 2 F", "formula": "Mg₄₇F₉₄", "other_starts_relaxed_by_dft_lie_higher_by_eV": [0.09, 0.3], "bonded_neighbours_Å": {"F109": "Mg31 1.88, Mg29 1.89", "F94": "Mg47 1.87, Mg22 1.88", "F116": "Mg46 1.85, Mg34 1.88", "F125": "Mg20 1.86, Mg46 1.88", "Mg47": "F94 1.87, F131 1.89, F112 1.94, F97 2.03, F121 2.07", "Mg36": "F130 1.87, F131 1.88, F117 1.92, F119 2.04, F118 2.06", "Mg22": "F94 1.88, F127 1.89, F96 1.94, F126 1.98, F95 2.09", "Mg20": "F125 1.86, F133 1.90, F124 1.94, F126 1.99, F93 2.02"}, "gap_eV": {"r²SCAN+rVV10": 6.23, "HSE06-D3(BJ)": 7.53}, "dipole_e_Å": 0.28, "positions_Å": "Mg20 -0.02 1.34 13.72; Mg22 0.05 4.73 13.71; Mg36 6.48 4.38 13.76; Mg47 3.29 5.99 13.79; F94 1.91 4.73 13.98; F109 3.29 3.06 11.81; F116 4.62 1.34 13.96; F125 1.82 1.34 13.99"}, {"state": "MgF₂(CO)₂", "formula": "MgC₂O₂F₂", "bonded_neighbours_Å": {"Mg1": "F2 1.77, F3 1.77, C4 2.36, C6 2.36"}, "bader_charges_e": {"Mg1": 1.76, "F2": -0.89, "F3": -0.89, "C4": 1.16, "C6": 1.16}, "homo_lumo_gap_eV": {"r²SCAN+rVV10": 4.35, "HSE06-D3(BJ)": 5.96}, "positions_Å": "Mg1 9.83 8.36 7.35; F2 10.49 9.82 8.10; F3 9.62 7.13 6.09; C4 10.26 6.84 9.11; O5 10.54 6.10 9.90; C6 7.55 8.91 7.62; O7 6.48 9.24 7.67"}, {"state": "MgF₂", "formula": "MgF₂", "bonded_neighbours_Å": {"Mg1": "F3 1.74, F2 1.74"}, "bader_charges_e": {"Mg1": 1.78, "F3": -0.89}}, {"state": "the surface without its Mg atom and 2 F, with its other metal atoms free to change sites", "formula": "Mg₄₇F₉₄", "bonded_neighbours_Å": {"Mg22": "F95 1.91, F110 1.92, F120 1.97, F117 1.98, F127 1.99", "F110": "Mg22 1.92, Mg29 1.98, Mg31 1.99", "F117": "Mg46 1.95, Mg22 1.98, Mg34 2.05", "F95": "Mg22 1.91, Mg47 1.91", "F127": "Mg46 1.99, Mg22 1.99, Mg20 2.01", "F120": "Mg22 1.97, Mg47 1.97, Mg36 1.98", "Mg20": "F94 1.87, F133 1.90, F126 1.96, F93 2.01, F127 2.01", "Mg24": "F97 1.87, F128 1.90, F100 1.96, F99 2.01, F98 2.01"}, "gap_eV": {"r²SCAN+rVV10": 6.66, "HSE06-D3(BJ)": 7.96}, "dipole_e_Å": 0.46}]}, "run_times": ["r²SCAN+rVV10 relaxation in our DFT code, with the learned potential PET-MAD choosing the steps, 10 runs (141 to 148 atoms): 34 to 159 s each on 16 vCPUs (AMD EPYC, Intel Xeon).", "r²SCAN+rVV10 single point in our DFT code, with a search for lower electronic states, 10 runs (141 to 148 atoms): 56 to 230 s each on 16 vCPUs (AMD EPYC, AMD EPYC 9R45, Intel Xeon, Intel Xeon 6975P-C).", "search for low forms with the learned potential PET-MAD and D3(BJ), 7 runs (141 to 148 atoms): 1,907 to 7,244 s each on 16 vCPUs (AMD EPYC, Intel Xeon).", "search for low forms with the learned potential PET-MAD and D3(BJ) (144 atoms): 3,133 s on 32 vCPUs (AMD EPYC).", "rev-vdW-DF2 single point in our DFT code, with a search for lower electronic states, 5 runs (141 to 148 atoms): 37 to 206 s each on 16 vCPUs (AMD EPYC, Intel Xeon).", "RPBE single point in our DFT code, with a search for lower electronic states, 5 runs (141 to 148 atoms): 31 to 127 s each on 16 vCPUs (AMD EPYC, Intel Xeon).", "HSE06-D3(BJ) single point in our DFT code, with a search for lower electronic states (144 atoms): 17 s on one H100.", "ωB97M-V single point in our DFT code, with a search for lower electronic states, 3 runs (141 to 144 atoms): 32 to 34 s each on one H200.", "HSE06-D3(BJ) single point in our DFT code, with a search for lower electronic states, 2 runs (146 to 148 atoms): 388 to 538 s each on 16 vCPUs (Intel Xeon).", "ωB97M-V single point in our DFT code, with a search for lower electronic states, 2 runs (146 to 148 atoms): 1,508 to 1,628 s each on 16 vCPUs (AMD EPYC, Intel Xeon).", "search for a molecule's low forms with the learned potential OrbMol-v2, 3 runs (3 to 7 atoms): 7 to 19 s each on 8 vCPUs (AMD EPYC).", "r²SCAN+rVV10 relaxation of a molecule in our DFT code, with the learned potential OrbMol-v2 choosing the steps, 3 runs (2 to 7 atoms): 11 to 32 s each on 16 vCPUs (AMD EPYC, Intel Xeon).", "r²SCAN+rVV10 single point of a molecule in our DFT code, with a search for lower electronic states, 3 runs (2 to 7 atoms): 31 to 100 s each on 8 vCPUs (AMD EPYC, Intel Xeon).", "rev-vdW-DF2 single point of a molecule in our DFT code, with a search for lower electronic states, 3 runs (2 to 7 atoms): 17 to 60 s each on 8 vCPUs (AMD EPYC, Intel Xeon).", "RPBE single point of a molecule in our DFT code, with a search for lower electronic states, 3 runs (2 to 7 atoms): 11 to 38 s each on 8 vCPUs (AMD EPYC, Intel Xeon).", "HSE06-D3(BJ) single point of a molecule in our DFT code, with a search for lower electronic states, 2 runs (2 to 3 atoms): 18 to 21 s each on 8 vCPUs (AMD EPYC).", "ωB97M-V single point of a molecule in our DFT code, with a search for lower electronic states, 2 runs (2 to 3 atoms): 62 to 92 s each on 8 vCPUs (AMD EPYC).", "HSE06-D3(BJ) single point in our DFT code, with a search for lower electronic states, 2 runs (141 atoms): 14 to 17 s each on one H200.", "HSE06-D3(BJ) single point of a molecule in our DFT code, with a search for lower electronic states (7 atoms): 23 s on 16 vCPUs (AMD EPYC).", "ωB97M-V single point of a molecule in our DFT code, with a search for lower electronic states (7 atoms): 51 s on 16 vCPUs (AMD EPYC).", "r²SCAN+rVV10 single point of the bulk crystal in our DFT code, with a search for lower electronic states (6 atoms): 4 s on 16 vCPUs (AMD EPYC).", "rev-vdW-DF2 single point of the bulk crystal in our DFT code, with a search for lower electronic states (6 atoms): 4 s on 16 vCPUs (AMD EPYC).", "RPBE single point of the bulk crystal in our DFT code, with a search for lower electronic states (6 atoms): 3 s on 16 vCPUs (AMD EPYC).", "HSE06-D3(BJ) single point of the bulk crystal in our DFT code, with a search for lower electronic states (6 atoms): 53 s on 16 vCPUs (AMD EPYC).", "ωB97M-V single point of the bulk crystal in our DFT code, with a search for lower electronic states (6 atoms): 18 s on one H200."]}